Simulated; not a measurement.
{"formula": "Ba2ZnGa2", "space_group": "C2/m", "property": "relaxed structure and formation energy", "method": {"name": "r²SCAN", "program": "dft", "known_error": "On alloys and other crystals with few anions or none in our tests, it missed measured formation enthalpies by 0.05 eV per atom and volumes by 1.5% on average. Its competing phases and elements may have used any of our builds. Put on one zero, their energies agreed within 0.13 meV per atom in nine of ten, but about one magnetic run in fifty ended in another state."}, "notes": ["A learned potential took the relaxation's first steps, and DFT finished it. No distortion of lower symmetry was looked for, except any that an order of spins or orbitals brings, so the crystal may be unstable against one.", "The hull is built from a list of measured and predicted phases of these elements, in the same method. Most of those were relaxed by a learned potential and then loosely by DFT, which in a few left the potential's cell as it was.", "The states at the Fermi level are averaged over about 0.1 eV.", "A label such as Ba1 counts that element's sites, in the structure's order.", "The formation energy is relative to bcc Ba, hcp Zn and α-Ga.", "Our list of phases has no other structure of this formula, so none was compared."], "structure": {"cell": {"a": 11.198, "b": 5.164, "c": 11.252, "beta": 115.15}, "sites": [["Ba", "4i", 0.0908, 0, 0.3742], ["Ba", "4i", 0.3152, 0, 0.8339], ["Zn", "4i", 0.3611, 0, 0.1451], ["Ga", "4i", 0.0914, 0, 0.957], ["Ga", "4i", 0.4028, 0, 0.3937]], "relaxed_in": "r²SCAN", "before_relaxation": {"source": "a calculated one from the Alexandria database", "space_group": "C2/m", "cell": {"a": 11.333, "b": 5.157, "c": 11.528, "beta": 116.04}, "sites": [["Ba", "4i", 0.0921, 0, 0.3796], ["Ba", "4i", 0.3124, 0, 0.8331], ["Zn", "4i", 0.3657, 0, 0.1447], ["Ga", "4i", 0.0878, 0, 0.952], ["Ga", "4i", 0.4, 0, 0.3919]]}}, "values": {"formation_energy_eV_per_atom": -0.395, "energy_above_hull_meV_per_atom": 50, "cohesive_energy_eV_per_atom": 2.64, "band_gap_eV": 0.0, "states_at_fermi_level_per_eV_per_atom": 0.69, "unenhanced_sommerfeld_coefficient_mJ_per_K2_per_mol_of_atoms": 1.63, "density_g_per_cm3": 5.41, "volume_Å3_per_atom": 29.45, "magnetic_order": "none", "dimensions_of_bonding": 3, "is_polar": false, "nearest_neighbours_Å": {"Ga–Ga": 2.46, "Zn–Ga": 2.63, "Ba–Zn": 3.32, "Ba–Ga": 3.34}, "neighbours": {"Ba1": "6 Ga (3 at 3.40, 1 at 3.41 and 2 at 3.65 Å), 2 Zn at 3.78 Å and 6 Ba at 3.92 to 4.34 Å", "Ba2": "4 Zn (3 at 3.32 and 1 at 3.53 Å), 7 Ga at 3.34 to 3.81 Å and 4 Ba (2 at 3.92, 1 at 4.14 and 1 at 4.24 Å)", "Zn": "4 Ga (1 at 2.63, 1 at 2.86 and 2 at 2.97 Å) and 6 Ba (3 at 3.32, 1 at 3.53 and 2 at 3.78 Å)", "Ga1": "1 Ga at 2.61 Å, 3 Zn (1 at 2.86 and 2 at 2.97 Å) and 6 Ba at 3.34 to 3.81 Å", "Ga2": "1 Ga at 2.46 Å, 1 Zn at 2.63 Å (Ga–Ga–Zn 136°) and 7 Ba at 3.40 to 3.72 Å"}, "lowest_mixture_of_other_formulas": [{"formula": "Ba5Ga6", "space_group": "P6_3/mcm", "share_of_atoms": 0.575, "formation_energy_eV_per_atom": -0.515, "structure_is_from": "the Materials Project"}, {"formula": "BaZn5", "space_group": "Cmcm", "share_of_atoms": 0.24, "formation_energy_eV_per_atom": -0.26, "structure_is_from": "the Materials Project"}, {"formula": "Ba8Ga7", "space_group": "P2_13", "share_of_atoms": 0.185, "formation_energy_eV_per_atom": -0.468, "structure_is_from": "the Materials Project"}], "energy_above_that_mixture_meV_per_atom": 50}, "notes_on_the_results": {"notes": ["The relaxed crystal is itself among the listed phases, one from Alexandria.", "Weak moments appear on a coarse mesh of k-points, but the finest leaves only a net 0.27 μB in its cell of 10 atoms, which counts as a trace."]}, "run_times": {"relaxation_and_ground_state": ["The learned potential PET-MAD, first guess at the structure, which DFT may not use (10 atoms): 17 s on 4 vCPUs (AMD EPYC).", "r²SCAN single point, 2 runs (10 atoms): 12 s (120 k-points, light settings) and 21 s (50 k-points, spin-polarised) on 4 vCPUs (AMD EPYC).", "r²SCAN single point, 9 runs (spin-polarised): from 8 s (10 atoms, 120 k-points, light settings) to 21 s (10 atoms, 300 k-points) on 16 vCPUs (AMD EPYC), summing to 2.0 min.", "r²SCAN relaxation (10 atoms, 128 k-points, spin-polarised, 6 steps): 31 s on 16 vCPUs (AMD EPYC).", "r²SCAN single point with band energies (10 atoms, 192 k-points, bands at 237 k-points): 16 s on 16 vCPUs (AMD EPYC).", "Together these used 48 vCPU-minutes."]}}